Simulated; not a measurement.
{"formula": "MgTeO3", "space_group": "Pnma", "property": "electric field gradients and quadrupole couplings", "method": {"name": "r²SCAN", "program": "dft", "known_error": "In our tests on 74 crystals, 83 quadrupole couplings of various elements lay typically 10% from the measured ones, and within 25% four times in five, though small ones can be far off."}, "notes": ["The gradients are for atoms at rest. Vzz is the tensor's principal value of largest size. A coupling is the size of eQVzz/h, for the isotope's tabulated quadrupole moment Q (Stone, IAEA, INDC(NDS)-0833, 2021). A site's number counts its element's sites in the structure's order.", "Spin–orbit coupling is left out, which can move the gradients at and beside Te. In our tests it moved some heavy elements' by next to nothing, and Bi's in Bi₂Se₃ by over half.", "The remaining notes are on the crystal's structure and ground state.", "The gap in r²SCAN is typically 20 to 30% too narrow, by our tests."], "values": {"sites": {"Mg": {"Vzz_1e21_V_per_m2": 1.8, "asymmetry": 0.12, "Vzz_axis": "at 83° to its shortest bond (to O)", "isotope": "25Mg", "quadrupole_coupling_size_MHz": 8.65, "highest_NQR_line_MHz": 2.59}, "Te": {"Vzz_1e21_V_per_m2": -47.4, "asymmetry": 0.19}, "O1": {"Vzz_1e21_V_per_m2": 11.3, "asymmetry": 0.33, "isotope": "17O", "quadrupole_coupling_size_MHz": 6.98, "highest_NQR_line_MHz": 2.05}, "O2": {"Vzz_1e21_V_per_m2": 10.1, "asymmetry": 0.36, "isotope": "17O", "quadrupole_coupling_size_MHz": 6.26, "highest_NQR_line_MHz": 1.83}}}, "structure": {"cell": {"a": 5.892, "b": 7.998, "c": 5.805}, "sites": [["Mg", "4a", 0, 0, 0], ["Te", "4c", 0.1266, 0.25, 0.4505], ["O", "4c", 0.4234, 0.25, 0.5778], ["O", "8d", 0.2165, 0.0653, 0.2685]], "relaxed_in": "r²SCAN", "starting_structure": "a calculated one from the Alexandria database"}, "ground_state": {"method": "r²SCAN", "program": "dft", "energy_above_hull_meV_per_atom": 64, "magnetic_order": "none"}, "notes_on_the_results": {"notes": ["Among the atoms of Mg, Vzz lies along 4 different directions."]}, "run_times": {"this_property": ["r²SCAN single point with electric field gradients (20 atoms, 150 k-points): 19 s on 4 vCPUs (AMD EPYC)."]}}